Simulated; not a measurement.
{"formula": "Sc2Ir5InB2", "space_group": "P4/mbm", "property": "orbital make-up of the electronic states", "method": {"name": "r²SCAN, with Löwdin's projections of the states", "program": "our DFT code", "known_error": "In our tests on 61 crystals, our DFT code and VASP agreed within 0.05 eV on a centre and 1 point on a share nine times in ten, but another choice of orbitals often changes a share by 10 to 60% of itself, and typically moves a centre by 0.1 eV, or by 0.3 for an early metal's d and 0.7 for a metal's p."}, "notes": ["Our DFT code projects the states on free atoms' orbitals, made orthogonal by Löwdin's method, and our own script averages over energy, so counts and shares are approximate.", "A shell's centre is the mean energy of the middle 80% of its filled states, over all its element's atoms, and its marks are the means around their 10% and 90% points. Its count includes its share of the bonds, so a formally empty shell has one too.", "Energies are from the Fermi level, and states are counted down to −12 eV, or −17 for Sc 3d, In 5s, In 5p and B 2p. A shell may have gaps between its marks, so its centre is a mean and needn't be a level. Weight in a distant band can pull a mark far out, and the centre too.", "Densities of states are of both spins, and are converged to about 5%, except beside narrow peaks and in dips. Those at the Fermi level are averaged over about 0.1 eV, so beside a steep edge they take in its tail.", "The rest of the states lies in shells that aren't named, such as most elements' outer s, or in no orbital, as between the atoms. Most metals' empty p shells aren't projected on, so their neighbours' counts and shares take in part of that weight.", "The d shell of Sc is wide enough to take in part of the neighbours' states, so its weight in the filled states and at the Fermi level can be too high.", "These states are calculated without spin–orbit coupling, which would split In 5p and Ir 5d."], "values": {"filled_shells": {"Sc 3d": {"electrons_per_atom": 1.8, "centre_eV": -2.87, "lower_mark_eV": -6.3, "upper_mark_eV": -0.5}, "Ir 5d": {"electrons_per_atom": 8.0, "centre_eV": -3.42, "lower_mark_eV": -6.3, "upper_mark_eV": -1.4}, "In 5s": {"electrons_per_atom": 1.0, "centre_eV": -7.26, "lower_mark_eV": -9.4, "upper_mark_eV": -4.4}, "In 5p": {"electrons_per_atom": 2.4, "centre_eV": -4.1, "lower_mark_eV": -7.8, "upper_mark_eV": -1.3}, "B 2p": {"electrons_per_atom": 2.6, "centre_eV": -5.22, "lower_mark_eV": -7.6, "upper_mark_eV": -1.7}}, "states_at_the_fermi_level_per_eV_per_atom": 0.14, "mean_states_per_eV_per_atom_in_ranges_from_the_fermi_level": {"−1.5 to 0 eV": 0.47, "−0.3 to 0 eV": 0.29, "0 to 0.3 eV": 0.11, "0 to 1.5 eV": 0.38}, "shares_at_the_fermi_level_percent": {"Ir 5d": 53, "Sc 3d": 18, "B 2p": 10, "In 5p": 4, "the rest": 14}, "states_at_the_fermi_level_per_eV_per_atom_of_its_element": {"Sc 3d": 0.13, "Ir 5d": 0.15, "In 5s": 0.006, "In 5p": 0.064, "B 2p": 0.07}}, "structure": {"cell": {"a": 9.522, "c": 3.098}, "sites": [["Sc", "4g", 0.1766, 0.6766, 0], ["Ir", "2c", 0, 0.5, 0.5], ["Ir", "8j", 0.0709, 0.2244, 0.5], ["In", "2a", 0, 0, 0], ["B", "4g", 0.3778, 0.8778, 0]], "relaxed_in": "r²SCAN", "starting_structure": "a calculated one from the Alexandria database"}, "ground_state": {"method": "r²SCAN", "program": "our DFT code", "energy_above_hull_meV_per_atom": 0, "magnetic_order": "none"}, "notes_on_the_results": {"notes": ["Within 1.5 eV of the Fermi level the density of states, per eV and atom and averaged over about 0.1 eV, is highest (0.98) at the lower end of that range. Within 1.5 eV of the Fermi level it is lowest (0.11) at +0.20 eV."]}, "run_times": {"this_property": ["Our DFT code, r²SCAN single point with density of states (20 atoms, 176 k-points, 1,029-point k-mesh for the density of states): 30 s on 16 vCPUs (AMD EPYC)."]}}